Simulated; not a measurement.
{"formula": "GeSe2", "space_group": "Fdd2", "property": "Seebeck coefficient against doping and temperature", "of": {"carriers": "holes"}, "method": {"name": "Boltzmann equation at a constant relaxation time, on r²SCAN's bands with spin–orbit coupling and without rVV10", "program": "The DFT code and BoltzTraP2 26.3.1", "known_error": "In our only tests with gaps over 1 eV in r²SCAN, on three oxides and TiCoSb, whose gaps reach 2.2 eV, it fell short of all 14 measured coefficients, typically by a third. Our checks add no k-points between the lines that a note describes, so a value can occasionally be off by several times what they show, above all where many bands cross near an edge, as in a supercell."}, "notes": ["Each mass is that of one parabolic band with as many holes and the same conductivity or Seebeck coefficient.", "The values without an axis are for grains of all orientations side by side.", "While one sign of carrier conducts, the coefficient depends on how the relaxation time changes with energy, and not on its length. The second set of values has scattering in proportion to the density of states, which in doped crystals missed measurements by more, nearly always falling short, and sometimes had the wrong sign.", "Doping only moves the Fermi level in the static crystal's bands, which is crude at 10²¹ per cm³. Phonon drag and polarons are left out, and whether the crystal can be so doped or so heated isn't calculated.", "The remaining notes are on the crystal's structure and ground state.", "The gap in r²SCAN+rVV10 is typically 20 to 30% too narrow, by our tests."], "caution": "Some of these results are doubtful; see the notes after them.", "structure": {"cell": {"a": 12.382, "b": 23.671, "c": 7.163}, "sites": [["Ge", "8a", 0, 0, 0], ["Ge", "16b", 0.1235, 0.1383, -0.0163], ["Se", "16b", 0.0484, 0.0746, 0.2051], ["Se", "16b", 0.0579, 0.1288, 0.6748], ["Se", "16b", 0.0866, 0.2306, 0.0891]], "relaxed_in": "r²SCAN+rVV10", "starting_structure": "a calculated one from the Materials Project"}, "values": {"net_doping_per_cm3": [1e+18, 1e+19, 1e+20, 1e+21], "seebeck_coefficient_microvolt_per_K": {"300 K": [724, 526, 329, 143], "600 K": [791, 592, 394, 198], "900 K": [826, 628, 430, 232]}, "seebeck_coefficient_with_scattering_by_density_of_states_microvolt_per_K": {"300 K": [675, 477, 281, 110], "600 K": [776, 578, 381, 193], "900 K": [821, 629, 431, 238]}, "seebeck_coefficient_by_axis_microvolt_per_K": {"a": {"300 K": [739, 541, 344, 150], "600 K": [795, 596, 398, 200], "900 K": [833, 635, 437, 240]}, "b": {"300 K": [723, 525, 328, null], "600 K": [null, null, null, null], "900 K": [null, null, null, null]}, "c": {"300 K": [707, 509, 313, 132], "600 K": [782, 584, 386, 191], "900 K": [820, 622, 424, 227]}}, "conductivity_over_relaxation_time_1e18_per_ohm_m_s": {"300 K": [0.0044, 0.044, 0.43, 3.5], "600 K": [0.0029, 0.029, 0.28, 2.6], "900 K": [0.0023, 0.023, 0.23, 2.2]}, "conductivity_over_relaxation_time_by_axis_1e18_per_ohm_m_s": {"a": {"300 K": [0.005, 0.05, 0.49, 4.4], "600 K": [0.0035, 0.035, 0.34, 3.2], "900 K": [0.0029, 0.029, 0.28, 2.7]}, "b": {"300 K": [0.0042, 0.042, 0.41, null], "600 K": [null, null, null, null], "900 K": [null, null, null, null]}, "c": {"300 K": [0.004, 0.039, 0.38, 2.9], "600 K": [0.0023, 0.023, 0.23, 2.0], "900 K": [0.0018, 0.018, 0.18, 1.7]}}, "undoped_seebeck_coefficient_microvolt_per_K": {"900 K": -839}, "undoped_seebeck_coefficient_with_scattering_by_density_of_states_microvolt_per_K": {"900 K": -1041}, "undoped_seebeck_coefficient_by_axis_microvolt_per_K": {"a": {"900 K": -856}, "b": {"900 K": -819}, "c": {"900 K": -837}}, "undoped_conductivity_over_relaxation_time_1e18_per_ohm_m_s": {"900 K": 0.00014}, "undoped_conductivity_over_relaxation_time_by_axis_1e18_per_ohm_m_s": {"a": {"900 K": 0.00019}, "b": {"900 K": 0.00014}, "c": {"900 K": 0.00011}}, "undoped_carriers_of_each_sign_per_cm3": {"900 K": 7300000000000000.0}, "fermi_level_below_the_valence_band_top_eV": {"300 K": [-0.16, -0.1, -0.04, 0.03], "600 K": [-0.38, -0.26, -0.14, -0.01], "900 K": [-0.61, -0.43, -0.26, -0.07]}, "conductivity_mass_in_electron_masses": {"300 K": [6.4, 6.4, 6.6, 8.0], "600 K": [9.9, 9.9, 10, 11], "900 K": [12, 12, 12, 13]}, "seebeck_mass_in_electron_masses": {"300 K": [6.0, 6.0, 6.0, 5.7], "600 K": [5.0, 5.0, 5.0, 4.7], "900 K": [4.4, 4.4, 4.4, 4.2]}, "highest_power_factor_over_relaxation_time_1e10_W_per_m_K2_s": {"300 K": 7.6, "600 K": 10, "900 K": 12}, "doping_at_that_power_factor_per_cm3": {"300 K": 6e+20, "600 K": 1e+21, "900 K": 1e+21}, "seebeck_coefficient_at_that_power_factor_microvolt_per_K": {"300 K": 179, "600 K": 198, "900 K": 232}, "gap_of_these_bands_eV": 1.84}, "ground_state": {"method": "r²SCAN+rVV10", "program": "dft", "energy_above_hull_meV_per_atom": 11, "magnetic_order": "none"}, "notes_on_the_results": {"notes": ["The holes are so heavy that they may hop rather than move in bands, which the calculation assumes.", "The bands have a gap of 1.84 eV, against a gap of 1.85 eV without spin–orbit coupling.", "Within 0.3 eV of their top, the valence bands have maxima at a point near k = (0.9, 1, 0.2) (2 valleys), at the zone-boundary point k = (1, 0, 0) (one valley, 0.03 eV lower), at Γ (one valley, 0.04 eV lower), at the zone-boundary point k = (0, 1, 0) (one valley, 0.06 eV lower) and further off at other points. Here k is in the reciprocal axes of the conventional cell. Valleys with a barrier of under 15 meV between them count as one. Where two bands cross, the interpolation can make the crossing look like a valley.", "The sums count the calculated bands' states within 1.2 eV of the band edges, with BoltzTraP2's limit on the Fermi function's argument (fd._FD_XMAX) set to 60. For the second set, our script finds the mean squared velocity at each energy in bins of 0.005 meV, on up to eight randomly shifted k-meshes.", "BoltzTraP2 interpolated the bands from 286 k-points that symmetry leaves distinct, and misses further points near the edges by about 2 meV. The crystal's lattice planes lie up to 11.8 Å apart, so each k-point near a band edge was put on a line of 12 across the zone, at right angles to those planes. As a check, the sums were repeated with lines of half as many, and with a Fourier series that is smoother from one line to the next, each time with other random shifts. That changes the given tables of Seebeck coefficients and conductivities by 5% or less, with a coefficient's size taken as at least 86 μV/K and at most 500. Any that it changes by over 5%, or doesn't give, is null, as is an axis's coefficient wherever its conductivity is. So is any mass or power factor that rests on one, or itself changes by over 10%, or whose best doping isn't settled.", "The undoped values hang on the gap, and the coefficient above all on the assumption that electrons and holes have the same relaxation time. At 900 K they hold only for a perfect crystal, since a real one's defects can outnumber so few carriers. At 300 and 600 K so few carriers cross the gap that they aren't given.", "The highest power factor is sought among the dopings of 10¹⁷ to 10²¹ per cm³ that give the coefficient the carriers' own sign, and leave the Fermi level within 0.5 eV of the gap. At 600 and 900 K it is still rising at one of those limits.", "The remaining notes are on the crystal's structure and ground state.", "The crystal lies 11 meV per atom above another structure of this formula, one from the Materials Project in space group I-42d."]}, "run_times": {"this_property": ["r²SCAN single point, 2 runs (18 atoms): 23 s (21 k-points) and 60 s (81 k-points) on 4 vCPUs (Intel Xeon 6975P-C).", "r²SCAN single point with band energies, 4 runs (18 atoms, 21 k-points): from 23 s (bands at 10 k-points) to 74 s (bands at 20 k-points) on 4 vCPUs, summing to 3.2 min.", "r²SCAN+SOC single point with band energies, 5 runs (18 atoms, 21 k-points): from 49 s (bands at 20 k-points) to 6.7 min (bands at 96 k-points) on 16 vCPUs, summing to 15 min.", "BoltzTraP2, band interpolation and Boltzmann transport, 3 runs (18 atoms, 36 bands): from 15 s (286 irreducible k-points) to 25 s (203 irreducible k-points) on 4 vCPUs (AMD EPYC), summing to 57 s.", "BoltzTraP2, band interpolation and search for valleys (18 atoms, 36 bands, 99 irreducible k-points): 4 s on 4 vCPUs (AMD EPYC).", "Together these used 4.2 vCPU-hours."]}}